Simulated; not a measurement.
{"formula": "NdAlO3", "space_group": "R-3c", "property": "Seebeck coefficient against doping and temperature", "of": {"carriers": "holes"}, "method": {"name": "Boltzmann equation at a constant relaxation time, on r²SCAN's bands with spin–orbit coupling", "program": "VASP 6.6.1 and BoltzTraP2 26.3.1", "known_error": "In our only tests with gaps over 1 eV in r²SCAN, on three oxides and TiCoSb, whose gaps reach 2.2 eV, it fell short of all 14 measured coefficients, typically by a third."}, "notes": ["The bands are VASP's, with its own PAW files, since our DFT code can't give spin–orbit coupling with the PAW files that we made to hold 4f in the core. So their gap without the coupling can differ from the ground state's.", "BoltzTraP2 interpolated the bands from 204 k-points that symmetry leaves distinct, and misses further points near the edges by about 2 meV.", "Each mass is that of one parabolic band with as many holes and the same conductivity or Seebeck coefficient.", "The values without an axis are for grains of all orientations side by side.", "While one sign of carrier conducts, the coefficient depends on how the relaxation time changes with energy, and not on its length. The second set of values has scattering in proportion to the density of states, which in doped crystals missed measurements by more, nearly always falling short, and sometimes had the wrong sign.", "Doping only moves the Fermi level in the static crystal's bands, which is crude at 10²¹ per cm³. Phonon drag and polarons are left out, and whether the crystal can be so doped or so heated isn't calculated.", "The remaining notes are on the crystal's structure and ground state.", "Nd is calculated as trivalent, with its 4f electrons held in the core, so their moment and levels are left out. Its PAW file is pslibrary's, regenerated with an added f projector that was set by agreement with VASP.", "The gap in r²SCAN is usually too narrow, but the 4f levels that are left out, above all Pr's and Tb's, can really lie inside a wide gap, and make the real one narrower still."], "caution": "Some of these results are doubtful; see the notes after them.", "values": {"net_doping_per_cm3": [1e+18, 1e+19, 1e+20, 1e+21], "seebeck_coefficient_microvolt_per_K": {"300 K": [717, 519, 323, 147], "600 K": [812, 614, 416, 224], "900 K": [866, 668, 470, 275]}, "seebeck_coefficient_with_scattering_by_density_of_states_microvolt_per_K": {"300 K": [649, 452, 257, 86], "600 K": [744, 546, 349, 160], "900 K": [807, 609, 411, 220]}, "seebeck_coefficient_by_axis_microvolt_per_K": {"a": {"300 K": [710, 512, 316, 141], "600 K": [803, 605, 407, 216], "900 K": [857, 659, 461, 266]}, "c": {"300 K": [728, 530, 334, 156], "600 K": [824, 626, 428, 236], "900 K": [877, 679, 481, 286]}}, "conductivity_over_relaxation_time_1e18_per_ohm_m_s": {"300 K": [0.015, 0.15, 1.5, 14], "600 K": [0.012, 0.12, 1.2, 11], "900 K": [0.0096, 0.096, 0.96, 9.2]}, "conductivity_over_relaxation_time_by_axis_1e18_per_ohm_m_s": {"a": {"300 K": [0.014, 0.14, 1.4, 13], "600 K": [0.01, 0.1, 1.0, 9.6], "900 K": [0.0081, 0.081, 0.8, 7.6]}, "c": {"300 K": [0.017, 0.17, 1.7, 17], "600 K": [0.015, 0.15, 1.5, 14], "900 K": [0.013, 0.13, 1.3, 12]}}, "fermi_level_below_the_valence_band_top_eV": {"300 K": [-0.15, -0.09, -0.03, 0.05], "600 K": [-0.36, -0.24, -0.12, 0.01], "900 K": [-0.6, -0.43, -0.25, -0.06]}, "conductivity_mass_in_electron_masses": {"300 K": [1.9, 1.9, 1.9, 2.0], "600 K": [2.4, 2.4, 2.4, 2.5], "900 K": [2.9, 2.9, 2.9, 3.1]}, "seebeck_mass_in_electron_masses": {"300 K": [5.6, 5.7, 5.7, 5.9], "600 K": [5.9, 5.9, 5.9, 5.9], "900 K": [5.9, 6.0, 6.0, 6.0]}, "highest_power_factor_over_relaxation_time_1e10_W_per_m_K2_s": {"300 K": 31, "600 K": 56, "900 K": 70}, "doping_at_that_power_factor_per_cm3": {"300 K": 1e+21, "600 K": 1e+21, "900 K": 1e+21}, "seebeck_coefficient_at_that_power_factor_microvolt_per_K": {"300 K": 147, "600 K": 224, "900 K": 275}, "gap_of_these_bands_eV": 4.73}, "structure": {"cell": {"a": 5.335, "c": 12.914}, "sites": [["Nd", "6a", 0, 0, 0.25], ["Al", "6b", 0, 0, 0], ["O", "18e", 0.4514, 0, 0.25]], "relaxed_in": "r²SCAN", "starting_structure": "a calculated one from the Materials Project"}, "ground_state": {"method": "r²SCAN", "program": "our DFT code", "energy_above_hull_meV_per_atom": 0, "magnetic_order_without_4f_moments": "none"}, "notes_on_the_results": {"notes": ["The bands have a gap of 4.73 eV, against a gap of 4.76 eV without spin–orbit coupling. The 4f electrons of Nd are held in the core. That leaves out their moments, which would scatter the carriers, and their levels, which may lie in the gap and trap them.", "Within 0.3 eV of their top, the valence bands have maxima at the zone-boundary point k = (0, 0.5, 1) (3 valleys), at Γ (one valley, 0.02 eV lower), at Γ (one valley, 0.18 eV lower), at a point near k = (0.07, 0.19, 0.13) (6 valleys, 0.20 eV lower) and further off at other points. Here k is in the reciprocal axes of the conventional cell. Valleys with a barrier of under 15 meV between them count as one.", "The highest power factor is sought among the dopings of 10¹⁷ to 10²¹ per cm³ that give the coefficient the carriers' own sign, and leave the Fermi level within 0.5 eV of the gap. At 300, 600 and 900 K it is still rising at one of those limits."]}, "run_times": {"this_property": ["VASP, r²SCAN single point, 2 runs (10 atoms): 33 s (50 k-points, light settings) and 97 s (6×6×6 k-mesh) on 4 vCPUs (AMD EPYC).", "VASP, r²SCAN single point with band energies (10 atoms, 108 k-points, bands at 81 k-points): 3.1 min on 4 vCPUs (AMD EPYC).", "VASP, r²SCAN+SOC single point with band energies, 3 runs (10 atoms, 108 k-points): from 5.8 min (bands at 29 k-points) to 13 min (bands at 163 k-points) on 16 vCPUs (AMD EPYC), summing to 25 min.", "BoltzTraP2, band interpolation and Boltzmann transport (10 atoms, 11 bands, 204 irreducible k-points): 10 s on 4 vCPUs (AMD EPYC).", "BoltzTraP2, band interpolation and search for valleys (10 atoms, 11 bands, 204 irreducible k-points): 4 s on 4 vCPUs (AMD EPYC).", "Together these used 7.1 vCPU-hours."]}}